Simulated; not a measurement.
{"material": "Sn(100) on LaGaO₃(100) (orthorhombic perovskite structure)", "family": "metal films on oxides and halides", "design": {"metal": "Sn(100)", "substrate": "LaGaO3(100)"}, "interface": "Sn(100) on LaGaO₃(100) (orthorhombic perovskite structure)", "metal_structure": "β-tin", "model": "A clean film on a clean face, at 0 K. It is strained to a common cell with at least six of its atoms to a layer, and never to a smaller one or a multiple of that, even where the two lattices match, so it usually meets the face at many different sites. The work of adhesion is the work to part them, or twice the metal's surface energy if that is less. The contact angle follows from it by the Young–Dupré equation.", "method": "r²SCAN+rVV10 with PAW at 450 eV, in the DFT code. The learned potential PET-MAD searched for the face's reconstruction and the film's placing, and DFT relaxed the lowest that it found, with the ceramic's lower half held and the film's outer layers rigid. There is no dipole correction. Each material's crystal and surface energy, and an insulator's band edges, were calculated once beforehand, and aren't among this design's timed runs.", "check_against_measurements": {"summary": "The work of adhesion was compared with published wetting, mostly read at second hand (Harding 1970, Ogino 1973, Li 1992, Gladkikh 2015, and others). Nearly all is of liquid drops, whose works were divided by 0.78, the median ratio of the liquids' measured tensions to the calculated surface energies. On 46 pairs, changes were 0.73 J/m² off, against 0.84 for predicting none, but changes of substrate alone were no better than predicting none, and Fe, Co and Ni on silica came out about 1 J/m² too low. So the least change is supported only for a change of metal. A single contact angle, fitted to all pairs, does better, at 0.60. Pairs that reacted in the laboratory were left out, though some are allowed here, such as Ti on MgO. The angle was not scored, and the height and the barrier are unchecked. Three pairs that were found later, on Y₂O₃ and BaTiO₃, were missed by 0.4 to 0.6 J/m², and leave those figures nearly as they are. Only 16 of the listed crystals were compared, so the rest are unchecked, as are films of Sb, Bi and compounds.", "properties": {"work of adhesion": {"bar": "missed, with an error in a change of 0.73 J/m² where at most 0.45 was allowed, and 73% of signs right where 80% were needed", "least_change_taken_as_resolved": "0.8 J/m²"}}, "failed": {"a work of adhesion's change between two substrates": "an error in a change of 0.68 J/m², against a bar of 0.45 and 0.60 for predicting no change"}}, "known_limit": "The work to part is the strained film's, while the metal's surface energy is the unstrained one. The contact angle, the cap on the work of adhesion and any interface energy therefore mix the two, and may be biased where the strain changes the film's area by over 5%, as it does in this cell. The size of that bias wasn't calculated.", "work_of_adhesion_J_per_m2": 0.89, "work_to_part_J_per_m2": 0.89, "work_to_part_before_sides_relax_J_per_m2": 1.22, "work_to_part_by_PET_MAD_J_per_m2": 0.56, "given_back_as_sides_relax_J_per_m2": {"film": 0.08, "ceramic": 0.26}, "contact_angle_degrees": 60, "metal_surface_energy_J_per_m2": 0.59, "ceramic_surface_energy_mean_of_both_faces_J_per_m2": 1.59, "first_layer_above_highest_ceramic_atom_angstrom": 2.07, "first_layer_to_nearest_ceramic_atom": {"Sn–O": {"least_angstrom": 2.18, "mean_angstrom": 2.95, "film_atoms": 10, "film_atoms_near_the_least": 4, "near_means_within_angstrom": 0.35}, "Sn–La": {"least_angstrom": 3.43, "mean_angstrom": 3.67, "film_atoms": 10, "film_atoms_near_the_least": 7, "near_means_within_angstrom": 0.35}, "Sn–Ga": {"least_angstrom": 3.17, "mean_angstrom": 3.67, "film_atoms": 10, "film_atoms_near_the_least": 2, "near_means_within_angstrom": 0.35}}, "in_the_top_angstrom_of_a_cell_of_the_bare_face": "3 O and 1 La", "area_angstrom2": 85.4, "film_principal_strains": [-0.0167, -0.0613], "angle_as_laid_between_film_shortest_in_plane_bond_and_face_shortest_repeat_degrees": 15.7, "k_mesh": [5, 2, 1], "electron_barrier_with_HSE06_edges_eV": 1.74, "ceramic_HSE06_gap_on_its_mesh_eV": 5.53, "barrier_range_over_the_middle_atoms_eV": 0.43, "barrier_definition": "The bulk's HSE06 conduction edge, lined up on the electrostatic potential at the slab's middle atoms, less the slab's r²SCAN+rVV10 Fermi level. The range is the span of those atoms' line-ups. That span is between single sites of a thin, relaxed slab, and isn't the mean's error. In 173 test designs the innermost atoms alone moved the mean by at most about 0.25 eV.", "bulk_HSE06_and_r2SCAN_edges_seconds_on_16_CPUs": 175, "crystals": ["LaGaO₃ is indexed in Pnma, with a = 5.481 Å, b = 7.755 Å, c = 5.508 Å, as DFT relaxed it. It started from the Crystallography Open Database's entry 1526869, which PET-MAD relaxed first."], "structure_relaxed_by_PET_MAD": {"cell_angstrom": [[0.0, 5.508, 0.0], [-15.511, 0.0, 0.0], [0.0, 0.0, 32.611]], "elements": ["O", "O", "O", "O", "La", "La", "O", "O", "Ga", "Ga", "Ga", "Ga", "O", "O", "La", "La", "O", "O", "O", "O", "O", "O", "O", "O", "La", "La", "O", "O", "Ga", "Ga", "Ga", "Ga", "O", "O", "La", "La", "O", "O", "O", "O", "O", "O", "O", "O", "La", "La", "O", "O", "Ga", "Ga", "Ga", "Ga", "O", "O", "La", "La", "O", "O", "O", "O", "O", "O", "O", "O", "La", "La", "O", "O", "Ga", "Ga", "Ga", "Ga", "O", "O", "La", "La", "O", "O", "O", "O", "Sn", "Sn", "Sn", "Sn", "Sn", "Sn", "Sn", "Sn", "Sn", "Sn", "Sn", "Sn", "Sn", "Sn", "Sn", "Sn", "Sn", "Sn", "Sn", "Sn", "Sn", "Sn", "Sn", "Sn", "Sn", "Sn", "Sn", "Sn", "Sn", "Sn", "Sn", "Sn", "Sn", "Sn", "Sn", "Sn", "Sn", "Sn", "Sn", "Sn"], "positions_angstrom": [[-3.956, 1.738, 5.5], [-11.711, 1.738, 5.5], [-7.678, 1.739, 5.5], [-15.434, 1.739, 5.5], [-1.939, 2.637, 6.322], [-9.695, 2.637, 6.322], [-5.818, 5.125, 6.349], [-13.574, 5.125, 6.349], [-15.443, 0.156, 6.534], [-7.688, 0.156, 6.534], [-3.948, 0.156, 6.534], [-11.703, 0.156, 6.534], [-1.939, 0.157, 6.51], [-9.694, 0.157, 6.51], [-5.817, 2.717, 6.552], [-13.573, 2.717, 6.552], [-3.663, 3.988, 7.59], [-11.418, 3.988, 7.59], [-0.216, 3.988, 7.591], [-7.972, 3.988, 7.591], [-4.142, 1.181, 8.124], [-11.898, 1.181, 8.124], [-7.49, 1.181, 8.124], [-15.246, 1.181, 8.124], [-1.939, 5.438, 9.069], [-9.694, 5.438, 9.069], [-5.817, 3.125, 9.191], [-13.572, 3.125, 9.191], [-15.493, 2.772, 9.205], [-7.738, 2.772, 9.205], [-3.896, 2.772, 9.205], [-11.651, 2.772, 9.205], [-1.939, 2.422, 9.18], [-9.695, 2.422, 9.18], [-5.817, 0.006, 9.418], [-13.572, 0.006, 9.418], [-3.596, 4.251, 10.479], [-11.352, 4.251, 10.479], [-0.282, 4.251, 10.479], [-8.037, 4.251, 10.479], [-4.116, 1.533, 10.872], [-11.866, 1.523, 10.827], [-7.516, 1.533, 10.87], [-15.28, 1.524, 10.828], [-1.954, 2.756, 11.803], [-9.682, 2.757, 11.8], [-5.818, 5.142, 11.983], [-13.574, 5.174, 12.016], [-0.031, -0.012, 12.0], [-7.743, -0.028, 12.042], [-3.894, -0.028, 12.042], [-11.605, -0.012, 12.001], [-1.96, 0.324, 12.115], [-9.676, 0.326, 12.117], [-5.818, 2.684, 12.2], [-13.574, 2.687, 12.114], [-3.624, 3.895, 13.172], [-11.397, 3.935, 13.16], [-0.237, 3.939, 13.168], [-8.01, 3.889, 13.166], [-4.157, 1.103, 13.789], [-11.862, 1.138, 13.67], [-7.474, 1.104, 13.785], [-15.288, 1.14, 13.671], [-1.931, 5.455, 14.623], [-9.706, 5.458, 14.626], [-5.814, 3.047, 14.723], [-13.572, 2.934, 14.599], [-0.053, 2.782, 14.686], [-7.815, 2.789, 14.734], [-3.822, 2.792, 14.74], [-11.583, 2.783, 14.678], [-1.927, 2.327, 14.727], [-9.712, 2.328, 14.734], [-5.819, 5.4, 15.163], [-13.578, 5.333, 14.779], [-3.616, 4.294, 15.908], [-11.552, 4.301, 15.838], [-0.085, 4.292, 15.854], [-8.007, 4.302, 15.884], [-10.51, 6.911, 18.135], [-13.651, 6.934, 17.863], [-16.805, 6.909, 18.102], [-19.897, 6.935, 17.994], [-22.93, 6.932, 17.976], [-11.877, 4.148, 17.962], [-15.161, 4.147, 17.97], [-18.359, 4.142, 17.981], [-21.281, 4.156, 18.552], [-24.208, 4.152, 17.976], [-9.222, 4.181, 21.241], [-12.335, 4.172, 21.26], [-15.418, 4.173, 21.251], [-18.502, 4.18, 21.256], [-21.663, 4.187, 21.33], [-10.489, 6.931, 21.056], [-13.591, 6.919, 20.822], [-16.684, 6.924, 21.028], [-19.788, 6.934, 21.019], [-22.906, 6.94, 21.008], [-10.914, 6.926, 24.178], [-14.016, 6.926, 24.178], [-17.118, 6.926, 24.178], [-20.221, 6.926, 24.178], [-23.323, 6.926, 24.178], [-11.69, 4.172, 24.178], [-14.792, 4.172, 24.178], [-17.894, 4.172, 24.178], [-20.996, 4.172, 24.178], [-24.098, 4.172, 24.178], [-9.363, 4.172, 27.111], [-12.465, 4.172, 27.111], [-15.567, 4.172, 27.111], [-18.67, 4.172, 27.111], [-21.772, 4.172, 27.111], [-10.139, 6.926, 27.111], [-13.241, 6.926, 27.111], [-16.343, 6.926, 27.111], [-19.445, 6.926, 27.111], [-22.547, 6.926, 27.111]]}, "structure_relaxed_by_DFT": {"cell_angstrom": [[0.0, 5.508, 0.0], [-15.511, 0.0, 0.0], [0.0, 0.0, 32.611]], "elements": ["O", "O", "O", "O", "La", "La", "O", "O", "Ga", "Ga", "Ga", "Ga", "O", "O", "La", "La", "O", "O", "O", "O", "O", "O", "O", "O", "La", "La", "O", "O", "Ga", "Ga", "Ga", "Ga", "O", "O", "La", "La", "O", "O", "O", "O", "O", "O", "O", "O", "La", "La", "O", "O", "Ga", "Ga", "Ga", "Ga", "O", "O", "La", "La", "O", "O", "O", "O", "O", "O", "O", "O", "La", "La", "O", "O", "Ga", "Ga", "Ga", "Ga", "O", "O", "La", "La", "O", "O", "O", "O", "Sn", "Sn", "Sn", "Sn", "Sn", "Sn", "Sn", "Sn", "Sn", "Sn", "Sn", "Sn", "Sn", "Sn", "Sn", "Sn", "Sn", "Sn", "Sn", "Sn", "Sn", "Sn", "Sn", "Sn", "Sn", "Sn", "Sn", "Sn", "Sn", "Sn", "Sn", "Sn", "Sn", "Sn", "Sn", "Sn", "Sn", "Sn", "Sn", "Sn"], "positions_angstrom": [[-3.956, 1.738, 5.5], [-11.711, 1.738, 5.5], [-7.678, 1.739, 5.5], [-15.434, 1.739, 5.5], [-1.939, 2.637, 6.322], [-9.695, 2.637, 6.322], [-5.818, 5.125, 6.349], [-13.574, 5.125, 6.349], [-15.443, 0.156, 6.534], [-7.688, 0.156, 6.534], [-3.948, 0.156, 6.534], [-11.703, 0.156, 6.534], [-1.939, 0.157, 6.51], [-9.694, 0.157, 6.51], [-5.817, 2.717, 6.552], [-13.573, 2.717, 6.552], [-3.663, 3.988, 7.59], [-11.418, 3.988, 7.59], [-0.216, 3.988, 7.591], [-7.972, 3.988, 7.591], [-4.142, 1.181, 8.124], [-11.898, 1.181, 8.124], [-7.49, 1.181, 8.124], [-15.246, 1.181, 8.124], [-1.939, 5.438, 9.069], [-9.694, 5.438, 9.069], [-5.817, 3.125, 9.191], [-13.572, 3.125, 9.191], [-15.493, 2.772, 9.205], [-7.738, 2.772, 9.205], [-3.896, 2.772, 9.205], [-11.651, 2.772, 9.205], [-1.939, 2.422, 9.18], [-9.695, 2.422, 9.18], [-5.817, 0.006, 9.418], [-13.572, 0.006, 9.418], [-3.596, 4.251, 10.479], [-11.352, 4.251, 10.479], [-0.282, 4.251, 10.479], [-8.037, 4.251, 10.479], [-4.123, 1.531, 10.825], [-11.881, 1.526, 10.793], [-7.501, 1.529, 10.819], [-15.265, 1.527, 10.796], [-1.961, 2.756, 11.838], [-9.663, 2.758, 11.84], [-5.808, 5.142, 11.944], [-13.574, 5.174, 11.958], [-0.023, 0.001, 11.99], [-7.736, -0.016, 12.024], [-3.885, -0.014, 12.03], [-11.607, 0.002, 11.984], [-1.948, 0.346, 12.05], [-9.679, 0.343, 12.049], [-5.813, 2.695, 12.197], [-13.571, 2.703, 12.1], [-3.612, 3.93, 13.174], [-11.401, 3.96, 13.127], [-0.236, 3.958, 13.142], [-7.994, 3.919, 13.154], [-4.147, 1.152, 13.682], [-11.878, 1.171, 13.61], [-7.466, 1.153, 13.659], [-15.263, 1.17, 13.619], [-1.931, 5.456, 14.598], [-9.686, 5.465, 14.58], [-5.801, 3.066, 14.667], [-13.566, 2.958, 14.569], [-0.037, 2.805, 14.67], [-7.798, 2.776, 14.775], [-3.82, 2.789, 14.778], [-11.584, 2.808, 14.651], [-1.908, 2.341, 14.658], [-9.716, 2.358, 14.611], [-5.818, 5.425, 15.031], [-13.564, 5.368, 14.759], [-3.581, 4.334, 15.877], [-11.536, 4.336, 15.788], [-0.08, 4.325, 15.82], [-7.997, 4.373, 15.804], [-10.641, 6.988, 17.997], [-13.788, 7.014, 17.765], [-16.896, 6.968, 18.026], [-19.989, 7.053, 17.742], [-23.111, 7.062, 17.694], [-11.725, 4.225, 17.961], [-14.998, 4.225, 17.951], [-18.184, 4.197, 17.989], [-21.129, 4.255, 18.393], [-24.098, 4.28, 17.998], [-9.329, 4.224, 21.046], [-12.438, 4.204, 21.045], [-15.521, 4.202, 21.036], [-18.593, 4.221, 21.054], [-21.779, 4.247, 21.136], [-10.436, 6.974, 20.91], [-13.558, 6.956, 20.7], [-16.661, 6.957, 20.924], [-19.754, 6.978, 20.744], [-22.863, 7.001, 20.707], [-10.972, 6.96, 23.967], [-14.075, 6.96, 23.967], [-17.177, 6.96, 23.967], [-20.279, 6.96, 23.967], [-23.381, 6.96, 23.967], [-11.748, 4.206, 23.967], [-14.85, 4.206, 23.967], [-17.952, 4.206, 23.967], [-21.055, 4.206, 23.967], [-24.157, 4.206, 23.967], [-9.421, 4.206, 26.901], [-12.524, 4.206, 26.901], [-15.626, 4.206, 26.901], [-18.728, 4.206, 26.901], [-21.83, 4.206, 26.901], [-10.197, 6.96, 26.901], [-13.299, 6.96, 26.901], [-16.401, 6.96, 26.901], [-19.504, 6.96, 26.901], [-22.606, 6.96, 26.901]]}, "run_times": ["search of a film's placings with PET-MAD (120 atoms): 108 s on 16 vCPUs (AMD EPYC).", "r²SCAN+rVV10 relaxation of a slab, 5 runs (40 to 120 atoms): 49 to 444 s each on 16 vCPUs (AMD EPYC).", "r²SCAN+rVV10 levels of a slab (120 atoms): 89 s on 16 vCPUs (AMD EPYC)."]}